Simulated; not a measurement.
{"material": "amorphous Sn₄₁Zn₃₉Ga₂₀ oxide", "nominal_atomic_percent": {"Ga": 7.97, "O": 60.16, "Sn": 16.33, "Zn": 15.54}, "how_its_cells_were_made": "The learned potential PET-MAD-S 1.6 cooled 6 melts of about 100 atoms (starting temperature 3300 to 3800 K) at 72 to 83 K/ps, with its pressure corrected to DFT's, to 45% of their starting temperature, and then to 300 K in a few ps. VASP, in r²SCAN+rVV10 without spin, then relaxed each glass's atoms and volume at 0 K. Springs kept the hot anions from pairing. So fast a quench leaves more disorder than a real glass has, and the composition may really crystallise or unmix.", "cell": "Number 5 of 5. One cell's values scatter about the glass's.", "atoms_in_the_cell": {"Ga": 8, "O": 62, "Sn": 17, "Zn": 16}, "structure": {"method": "A learned potential's quench, last relaxed in r²SCAN+rVV10 by our DFT code.", "cubic_cell_side_angstrom": 10.785, "positions_angstrom": {"Ga": [[1.83, 6.46, 3.43], [4.82, 1.95, 0.72], [2.14, 8.98, 8.52], [9.92, 6.66, 9.26], [5.77, 6.57, 10.1], [0.64, 4.23, 0.22], [6.46, 2.99, 6.42], [4.59, 7.02, 7.07]], "O": [[5.6, 2.14, 7.94], [2.96, 4.9, 3.65], [8.39, 7.13, 8.36], [5.21, 2.74, 2.32], [3.02, 8.09, 9.88], [8.84, 6.4, 2.6], [4.95, 8.5, 4.46], [8.22, 9.78, 6.67], [8.44, 1.03, 2.87], [1.84, 5.29, 6.44], [7.24, 5.9, 0.08], [8.32, 2.56, 9.65], [6.27, 7.77, 6.82], [10.61, 0.87, 7.96], [0.62, 3.22, 1.68], [9.54, 3.3, 4.17], [6.99, 3.27, 4.62], [5.8, 10.36, 8.27], [10.28, 8.13, 6.03], [3.28, 8.37, 7.13], [6.55, 0.73, 5.11], [10.2, 7.89, 10.61], [3.62, 9.86, 0.86], [4.69, 5.99, 8.66], [3.43, 7.28, 2.39], [8.19, 3.69, 1.82], [0.72, 6.53, 8.34], [5.41, 3.44, 10.51], [8.23, 8.95, 3.93], [4.54, 5.72, 5.78], [2.74, 9.78, 3.22], [10.42, 4.12, 7.27], [3.09, 10.67, 8.77], [5.87, 0.56, 10.78], [0.2, 5.93, 4.32], [8.34, 10.24, 9.35], [8.22, 2.21, 6.77], [2.14, 5.02, 10.2], [3.18, 3.6, 7.81], [8.29, 5.92, 5.18], [4.66, 2.83, 5.49], [4.59, 5.91, 0.55], [6.21, 8.6, 1.54], [10.71, 8.43, 3.04], [1.4, 10.3, 5.93], [5.47, 0.06, 2.68], [0.71, 2.96, 9.43], [1.58, 2.97, 5.06], [1.2, 6.16, 1.62], [6.24, 5.66, 2.98], [2.25, 7.51, 4.88], [0.91, 10.79, 0.07], [3.98, 0.23, 5.49], [9.94, 5.08, 10.28], [2.95, 1.61, 3.22], [5.94, 8.32, 9.68], [3.01, 1.68, 0.39], [8.98, 9.98, 1.18], [0.33, 9.23, 8.48], [0.49, 0.67, 2.81], [9.9, 0.39, 5.01], [6.58, 4.49, 7.51]], "Sn": [[3.21, 4.16, 5.59], [10.06, 9.84, 10.25], [9.7, 10.19, 3.07], [9.65, 2.55, 8.2], [4.53, 9.04, 2.51], [3.01, 9.29, 5.2], [4.96, 3.96, 8.66], [4.91, 1.46, 3.98], [7.99, 4.68, 3.56], [10.27, 10.05, 6.71], [8.34, 1.68, 4.8], [9.48, 7.37, 4.36], [7.3, 8.9, 8.19], [2.79, 6.66, 0.48], [1.41, 4.62, 8.28], [4.65, 9.86, 9.93], [2.18, 0.35, 1.74]], "Zn": [[1.32, 1.07, 4.72], [7.48, 6.1, 6.9], [7.2, 7.02, 1.75], [9.71, 2.5, 2.26], [7.0, 1.14, 9.18], [1.78, 1.28, 9.57], [4.52, 0.65, 7.23], [1.01, 7.01, 6.34], [6.76, 9.49, 5.13], [7.08, 10.47, 1.53], [0.03, 4.24, 5.32], [10.29, 7.15, 1.54], [8.17, 4.21, 10.75], [4.77, 6.44, 3.98], [5.52, 4.5, 1.57], [2.01, 3.32, 2.99]]}}, "density": {"method": "The volume that VASP's r²SCAN+rVV10 gave after the learned potential's quench.", "known_error": "It was 4% from the measured density (root mean square) in 45 oxide glasses and dense films.", "g_per_cm3": 6.11}, "thermal_conductivity": {"method": "Calculated by the harmonic theory of Allen and Feldman, in r²SCAN+rVV10 without spin, by our plane-wave PAW DFT code. That relaxed the cell's atoms again at its volume, to 0.003 eV/Å, and found its force constants by perturbation theory, at 500 eV and Γ. They were interpolated to 4×4×4 wavevectors, with the long-ranged forces of the Born charges. A mode's diffusivity sums its couplings to the others by the heat flux, and we gave that sum's delta function a Gaussian's standard deviation of 1 meV, which is four spacings of the lower half of the modes. The modes have Bose–Einstein statistics, and the structure is frozen at every temperature. Anharmonicity, the long free paths of sound waves, any electrons' heat and a film's interfaces are left out.", "known_error": "It usually reads low, and it failed its check on films. For about 55 bulk oxide glasses at room temperature, it gave a median 0.8 of the measured value, and 0.65 to 1.1 for eight in ten. About a quarter of those were measured as diffusivities, which we multiplied by our own heat capacities. For 19 oxide and nitride films the median was 0.8 too, but that range was 0.5 to 1.6, and it predicted the changes between one laboratory's films no better than assuming none. In–Zn and In–Ga–Zn oxides read 0.45 to 0.75, and no oxide of Hf or Zr could be checked. Other temperatures are nearly unchecked, and the cold values can be much lower still, as Si₃N₄'s was at 100 K.", "at_300_k_w_per_m_k": 0.835, "along_x_y_and_z_at_300_k_w_per_m_k": [0.805, 0.84, 0.859], "by_temperature_w_per_m_k": {"100 K": 0.464, "150 K": 0.614, "200 K": 0.715, "250 K": 0.786, "300 K": 0.835, "400 K": 0.895, "500 K": 0.928, "600 K": 0.948}}, "dielectric_response": {"method": "Perturbation theory in r²SCAN+rVV10 by our DFT code, on a shifted 2×2×2 mesh, with the ions' part from the harmonic modes at Γ. One soft mode can dominate that part in a cell.", "known_error": "These weren't themselves checked against measurements. In 356 oxide cells both constants were a median 2% above those of a method in VASP, whose static constant erred by about 25% against measured oxides. That one was 1.6 to 1.8 times too high for five of nine films with much La or Zr, and only 0.4 to 0.6 of the four highest measured constants, those of Nb₂O₅, SrTa₂O₆, LaLuO₃ and a bismuth borate.", "electronic_dielectric_constant": 4.11, "static_dielectric_constant": 15.2, "mean_born_charges_e": {"Ga": 2.98, "O": -2.06, "Sn": 3.99, "Zn": 2.24}}, "notes_on_the_results": {"remarks": ["One melt gave no relaxation. The relaxation stalled."]}, "run_times": ["r²SCAN+rVV10 relaxation, perturbation theory with a field and Allen–Feldman sums in our DFT code (103 atoms): 675 s on 16 vCPUs (AMD EPYC)."]}